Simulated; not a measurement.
{"step": "cyclo[CCH2CH2CHCHCHCH2CH]* + O* → cyclo[CCCH2CH2CHCHCHCH2]* + OH*", "face": "Rh(211)", "about": "Part of a network of reactions for the thermal atomic layer deposition of Rh on itself. The slab was cut from the crystal at rev-vdW-DF2's lattice (a = 3.811 Å), and is 8.4 Å thick, with its lowest 50% of atoms held. It has (111) terraces three atoms wide, between (100) steps. In rev-vdW-DF2's tests of this slab with Cl, CO and an adatom, a finer k-mesh than the energies' moved an energy of adsorption by up to 0.02 eV (1.3%), a wider cell (where the site was the same) by 0.006 eV (0.4%), and more held layers by 0.03 eV (1.7%), where the percentages are of those energies' mean size. The clean slab has no moment in rev-vdW-DF2, but r²SCAN+rVV10 has a magnetic state that is 2 meV an atom lower, which isn't used.", "method": "Plane-wave PAW DFT in our DFT code. rev-vdW-DF2 made the structures and vibrations, from starts that learned potentials proposed, and r²SCAN+rVV10, optB88-vdW and RPBE are single points on those structures. optB88-vdW is close kin to rev-vdW-DF2, so their agreement shows little, and RPBE has no dispersion, so it binds large fragments too weakly. A star marks what is adsorbed. Each fragment is alone in its cell on a clean face, where a film that grows is crowded and rough. Energies are electronic, with no zero-point energy unless they say so. The slab is Rh72, with its lowest 36 atoms held, in a cell of 1.07 nm² by 25 Å, with a dipole correction. Its k-mesh is 2×2 shifted for structures and 3×3 for energies, which are extrapolated from a Gaussian smearing of 0.2 eV. Each energy had a search for lower electronic states. rev-vdW-DF2's also tested for a magnet, and the other methods have spin only where it found one. Wavenumbers are with the slab held still, so by the reduced mass the stretch of a bond to one of its atoms is too low, by up to about half where that atom is much the lighter. Reactants and products are each at their lowest found, and apart, from runs that aren't among those timed here. Atoms count as bonded within 1.22 times the sum of their covalent radii plus 0.1 Å, and hollows of different stacking aren't told apart.", "search": "The learned potential PET-MAD began 18 scans and 40 guesses with the bonds half made, and refined the lowest, which it also tried at 24 other places. Another learned potential climbed from 32 copies of the lowest tops. DFT tried 3 of the lowest paths, and a lower one may exist. Moves between sites and conformers are taken to be faster than the step. One calculator jumped between all these structures, which is the likely cause of any warning on its trajectory's energy.", "known_errors": ["Against 15 barriers of small molecules on Ru, Rh, Ir and NiAl, derived from measurements (three are those of functionals that match molecular beams, one of them RPBE), the mean absolute error was 0.41 eV (46% of the mean size) in rev-vdW-DF2, 0.50 (55%) in r²SCAN+rVV10, 0.35 (39%) in optB88-vdW and 0.16 (18%) in RPBE. On average rev-vdW-DF2 put the 7 from the gas 0.56 eV (77%) too low, the 5 splittings on the surface 0.29 eV (31%) too low and the 3 recombinations 0.28 eV (22%) too high. In rev-vdW-DF2, 29 differences between them of over 0.2 eV (0.87 on average) were 58% off, and 86% had the right sign. So rev-vdW-DF2 missed our pass mark (0.2 eV and 25%, with differences under 50% off and 85% right in sign). RPBE met it. Trends between faces are barely tested. No measured case had a halogen, a precursor or a large ligand, or was on Mo or a silicide.", "A random 162 steps were searched again on PET-MAD alone, about three times as hard and from another seed. In rev-vdW-DF2 its top was over 0.1 eV lower (about 14% of a typical barrier) in 24, and that much higher in 11. Only 10 of the lower ones were converged saddles that lead to the products, and those were at most 0.5 eV lower.", "As a test of the program alone, VASP made r²SCAN+rVV10 single points on the same structures for 1099 steps of smaller fragments without spin. Its barriers differed from our DFT code's by a mean 0.004 eV (0.6% of their mean size), and by at most 0.03."], "outcome": "The top is a saddle that was converged on DFT's forces, with a negative curvature along its mode. DFT relaxations from its two sides gave the structures before and after it. Those could stop at 0.05 eV/Å, so either may be a shelf and no true minimum.", "top_above_the_reactants_eV": {"rev-vdW-DF2": 0.93, "r²SCAN+rVV10": 0.91, "optB88-vdW": 0.97, "RPBE": 1.21, "range": "0.30 eV, 30% of their mean size (0.06 eV without RPBE)"}, "reaction_energy_eV": {"rev-vdW-DF2": -0.69, "r²SCAN+rVV10": -0.9, "optB88-vdW": -0.64, "RPBE": -0.47, "range": "0.43 eV, 64% of their mean size (0.26 eV without RPBE)", "signs": "agree"}, "rates": {"about": "By transition-state theory, at kT/h over the highest in free energy of the top and the two sides, with no tunnelling, diffusion or count of equivalent paths. Where two fragments meet, a constant is per site, and is to be multiplied by both coverages. The adsorbate's atoms vibrate harmonically on a rigid slab, with imaginary modes and those under 50 cm⁻¹ raised to that, which understates the entropy of what is loosely bound.", "°C": [200, 300, 400], "forward": {"rev-vdW-DF2_zero_point_change_to_the_top_eV": -0.16, "rev-vdW-DF2_prefactor_over_the_top_at_300_°C_per_s": "5.3e+12", "log10_rate_constant_per_s": {"rev-vdW-DF2": [4.4, 5.9, 7.0], "r²SCAN+rVV10": [4.6, 6.1, 7.1], "optB88-vdW": [4.0, 5.6, 6.7], "RPBE": [1.4, 3.4, 4.9], "range": [3.2, 2.7, 2.2], "range_without_RPBE": [0.6, 0.5, 0.4]}}, "backward": {"rev-vdW-DF2_zero_point_change_to_the_top_eV": -0.18, "rev-vdW-DF2_prefactor_over_the_top_at_300_°C_per_s": "2.1e+12", "log10_rate_constant_per_s": {"rev-vdW-DF2": [-3.1, -0.4, 1.5], "r²SCAN+rVV10": [-5.1, -2.0, 0.1], "optB88-vdW": [-3.0, -0.3, 1.6], "RPBE": [-3.7, -0.9, 1.1], "range": [2.1, 1.7, 1.5], "range_without_RPBE": [2.1, 1.7, 1.5]}}}, "in_rev-vdW-DF2": {"apart": {"cyclo[CCH2CH2CHCHCHCH2CH]*": "C to 2 Rh; C to 1 Rh (×4)", "O*": "O to 2 Rh", "cyclo[CCCH2CH2CHCHCHCH2]*": "C to 2 Rh (×2); C to 1 Rh (×3)", "OH*": "O to 2 Rh"}, "along_the_path": {"before": {"eV_against_the_top_on_the_structures_mesh": -0.78, "parting_C2–H3_Å": 1.11, "forming_H3–O19_Å": 2.56, "bonded": "C to 2 Rh (×2); C to 1 Rh (×3); O to 2 Rh"}, "top": {"eV_against_the_top_on_the_structures_mesh": 0.0, "parting_C2–H3_Å": 1.37, "forming_H3–O19_Å": 1.35, "bonded": "C to 2 Rh (×2); C to 1 Rh (×3); O to 2 Rh"}, "after": {"eV_against_the_top_on_the_structures_mesh": -1.38, "parting_C2–H3_Å": 3.31, "forming_H3–O19_Å": 0.98, "bonded": "C to 2 Rh (×3); C to 1 Rh (×2); O to 2 Rh"}}, "at_the_top": {"bonds_to_the_slab_Å": {"C1–Rh(s)": [2.09, 2.17], "C2–Rh(s)": [2.05], "C7–Rh(s)": [2.15], "C9–Rh(s)": [2.39, 2.39], "C11–Rh(s)": [2.1], "O19–Rh(s)": [1.98, 2.02]}, "own_bonds_Å": {"C1–C2": 1.42, "C2–H3": 1.37, "C2–C4": 1.53, "C4–C7": 1.53, "C7–C9": 1.44, "C9–C11": 1.45, "C11–C13": 1.52, "C1–C16": 1.51, "C13–C16": 1.54}, "bader_charge_e": -0.89, "bader_charges_e": {"C1": -0.19, "C2": -0.25, "C4": 0.05, "C7": -0.09, "C9": -0.12, "C11": -0.09, "C13": 0.05, "C16": 0.04, "O19": -0.83}, "work_function_eV": {"clean": 5.15, "with_it": 4.45}, "d_band_centre_of_the_bonded_atoms_when_clean_eV": -1.71, "largest_move_of_a_slab_atom_Å": 0.18, "wavenumbers_cm-1": "1571i 86 138 168 201 213 264 270 299 305 323 347 371 406 435 512 523 548 659 681 730 767 798 816 828 843 890 947 984 995 1001 1032 1106 1143 1168 1182 1209 1227 1262 1276 1306 1320 1335 1356 1375 1379 1402 1432 2798 2844 2900 2920 2938 2960 2969 2991 3011", "structure_Å": "C1 0.00 0.00 0.73; C2 -0.82 1.13 1.00; H3 -0.10 2.25 1.35; C4 -2.07 1.23 1.87; H5 -2.49 2.23 1.70; H6 -1.73 1.25 2.93; C7 -3.25 0.25 1.82; H8 -4.12 0.72 2.32; C9 -3.19 -1.17 2.02; H10 -4.13 -1.64 2.33; C11 -2.02 -2.02 2.17; H12 -2.28 -3.01 2.57; C13 -0.71 -1.49 2.74; H14 -0.93 -0.66 3.43; H15 -0.26 -2.29 3.35; C16 0.38 -1.05 1.75; H17 0.78 -1.95 1.23; H18 1.24 -0.65 2.33; O19 0.62 3.38 1.48; Rh(s) -0.85 -0.46 -1.20; Rh(s) 1.55 0.43 -0.60; Rh(s) -0.58 2.13 -0.77; Rh(s) -4.29 -0.39 0.05; Rh(s) -2.29 -2.26 0.10; Rh(s) -0.20 4.60 0.10; Rh(s) 1.94 2.99 0.06"}}, "run_times": ["a search for a fragment's poses with the learned potential PET-MAD (90 atoms): 682 s on 16 vCPUs (AMD EPYC).", "a search for a step's saddles with the learned potential PET-MAD (91 atoms): 585 s on 16 vCPUs (AMD EPYC).", "rev-vdW-DF2 search for a saddle and its ends in our DFT code, with the learned potential PET-MAD choosing the steps (91 atoms): 1,138 s on 16 vCPUs (AMD EPYC).", "rev-vdW-DF2 relaxation of a slab in our DFT code (72 atoms): 34 s on 16 vCPUs (AMD EPYC).", "rev-vdW-DF2 single point on a slab in our DFT code, with a search for lower electronic states, 3 runs (72 to 91 atoms): 25 to 839 s each on 16 vCPUs (AMD EPYC, Intel Xeon).", "r²SCAN+rVV10 single point on a slab in our DFT code, with a search for lower electronic states, 2 runs (72 to 91 atoms): 122 to 517 s each on 16 vCPUs (AMD EPYC, Intel Xeon).", "optB88-vdW single point on a slab in our DFT code, with a search for lower electronic states, 2 runs (72 to 91 atoms): 38 to 74 s each on 16 vCPUs (AMD EPYC).", "RPBE single point on a slab in our DFT code, with a search for lower electronic states, 2 runs (72 to 91 atoms): 29 to 60 s each on 16 vCPUs (AMD EPYC).", "searches for saddles and their ends with a learned potential, and not DFT (91 atoms): 11 s on one shared H100.", "rev-vdW-DF2 force constants of an adsorbate by finite differences in our DFT code, 4 runs (91 atoms): 626 to 1,032 s each on 16 vCPUs (AMD EPYC, Intel Xeon)."]}